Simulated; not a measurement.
{"formula": "Ca2(CO3)F2", "space_group": "Pbcn", "property": "Raman spectrum", "method": {"name": "harmonic modes at Γ, from force constants, Born charges and Raman tensors by perturbation theory in r²SCAN, with Placzek's formula for a powder's areas at 532 nm and 300 K, off resonance", "program": "The DFT code, with our own scripts for the modes, their symmetries and their areas", "known_error": "In our tests on 40 insulators, half of 110 measured Raman lines were met within 1.4%, and nine in ten within 7%; the line of largest area was the one that is measured strongest in 8 of 10 crystals (whose spectra we took from memory), and no efficiency was set against a measured one."}, "notes": ["Strongest means of largest area. Widths aren't calculated, and a narrow line may stand taller.", "Only a few kinds of bond are examined in naming a mode's motion, so it may also stretch others.", "The remaining notes are on the crystal's structure and ground state.", "The gap in r²SCAN is typically 20 to 30% too narrow, by our tests."], "caution": "Some of these results are doubtful; see the notes after them.", "values": {"lines_allowed_by_symmetry": 48, "strongest_line_cm-1": 1099, "strongest_line_percent_of_area": 20, "strongest_line_efficiency_1e-9_per_cm_per_sr": 23, "total_efficiency_1e-9_per_cm_per_sr": 120, "lines": [{"frequency_cm-1": 83, "symmetry": "B1g", "area_percent_of_strongest": 2, "kinetic_energy_and_motion": "O 49%, Ca 37%"}, {"frequency_cm-1": 85, "symmetry": "B3g", "area_percent_of_strongest": 18, "kinetic_energy_and_motion": "O 65%, F 24%"}, {"frequency_cm-1": 121, "symmetry": "B3g", "area_percent_of_strongest": 36, "kinetic_energy_and_motion": "Ca 55%, O 27%"}, {"frequency_cm-1": 125, "symmetry": "Ag", "area_percent_of_strongest": 64, "kinetic_energy_and_motion": "O 60%, Ca 25%"}, {"frequency_cm-1": 137, "symmetry": "B1g", "area_percent_of_strongest": 1, "kinetic_energy_and_motion": "O 56%, F 21%, Ca 17%"}, {"frequency_cm-1": 141, "symmetry": "Ag", "area_percent_of_strongest": 7, "kinetic_energy_and_motion": "Ca 90%"}, {"frequency_cm-1": 141, "symmetry": "B3g", "area_percent_of_strongest": 4, "kinetic_energy_and_motion": "Ca 47%, F 32%, O 20%"}, {"frequency_cm-1": 161, "symmetry": "B2g", "area_percent_of_strongest": 38, "kinetic_energy_and_motion": "O 76%; turns CO₃ groups"}, {"frequency_cm-1": 164, "symmetry": "B1g", "area_percent_of_strongest": 9, "kinetic_energy_and_motion": "Ca 46%, O 40%"}, {"frequency_cm-1": 168, "symmetry": "B1g", "area_percent_of_strongest": 9, "kinetic_energy_and_motion": "O 38%, Ca 32%, F 23%"}, {"frequency_cm-1": 176, "symmetry": "B2g", "area_percent_of_strongest": 1, "kinetic_energy_and_motion": "Ca 49%, O 35%"}, {"frequency_cm-1": 178, "symmetry": "B3g", "area_percent_of_strongest": 17, "kinetic_energy_and_motion": "Ca 58%, O 32%"}, {"frequency_cm-1": 198, "symmetry": "Ag", "area_percent_of_strongest": 19, "kinetic_energy_and_motion": "Ca 47%, O 42%"}, {"frequency_cm-1": 202, "symmetry": "B1g", "area_percent_of_strongest": "<1", "kinetic_energy_and_motion": "F 49%, Ca 42%"}, {"frequency_cm-1": 218, "symmetry": "B3g", "area_percent_of_strongest": "<1", "kinetic_energy_and_motion": "Ca 36%, O 32%, F 24%"}, {"frequency_cm-1": 219, "symmetry": "Ag", "area_percent_of_strongest": "<1", "kinetic_energy_and_motion": "Ca 88%"}, {"frequency_cm-1": 237, "symmetry": "B2g", "area_percent_of_strongest": "<1", "kinetic_energy_and_motion": "F 45%, Ca 37%, O 15%"}, {"frequency_cm-1": 238, "symmetry": "B1g", "area_percent_of_strongest": 31, "kinetic_energy_and_motion": "O 59%, F 31%"}, {"frequency_cm-1": 244, "symmetry": "B3g", "area_percent_of_strongest": 41, "kinetic_energy_and_motion": "O 54%, Ca 38%"}, {"frequency_cm-1": 244, "symmetry": "Ag", "area_percent_of_strongest": 7, "kinetic_energy_and_motion": "F 67%, Ca 24%"}, {"frequency_cm-1": 263, "symmetry": "B1g", "area_percent_of_strongest": 1, "kinetic_energy_and_motion": "Ca 55%, F 29%, O 15%"}, {"frequency_cm-1": 266, "symmetry": "B2g", "area_percent_of_strongest": 1, "kinetic_energy_and_motion": "F 43%, Ca 41%, O 15%"}, {"frequency_cm-1": 280, "symmetry": "B3g", "area_percent_of_strongest": 9, "kinetic_energy_and_motion": "F 47%, Ca 30%, O 19%"}, {"frequency_cm-1": 287, "symmetry": "B3g", "area_percent_of_strongest": 5, "kinetic_energy_and_motion": "F 54%, O 39%"}, {"frequency_cm-1": 289, "symmetry": "Ag", "area_percent_of_strongest": 4, "kinetic_energy_and_motion": "O 44%, F 28%, Ca 19%"}, {"frequency_cm-1": 293, "symmetry": "B2g", "area_percent_of_strongest": "<1", "kinetic_energy_and_motion": "Ca 74%, F 24%"}, {"frequency_cm-1": 294, "symmetry": "Ag", "area_percent_of_strongest": 6, "kinetic_energy_and_motion": "F 85%"}, {"frequency_cm-1": 297, "symmetry": "B1g", "area_percent_of_strongest": 23, "kinetic_energy_and_motion": "Ca 47%, O 30%, F 23%"}, {"frequency_cm-1": 305, "symmetry": "B2g", "area_percent_of_strongest": 1, "kinetic_energy_and_motion": "F 62%, O 27%"}, {"frequency_cm-1": 317, "symmetry": "B3g", "area_percent_of_strongest": "<1", "kinetic_energy_and_motion": "F 38%, O 37%, Ca 24%"}, {"frequency_cm-1": 321, "symmetry": "B1g", "area_percent_of_strongest": 3, "kinetic_energy_and_motion": "F 54%, O 27%"}, {"frequency_cm-1": 328, "symmetry": "B3g", "area_percent_of_strongest": 4, "kinetic_energy_and_motion": "F 55%, O 35%"}, {"frequency_cm-1": 333, "symmetry": "Ag", "area_percent_of_strongest": 9, "kinetic_energy_and_motion": "F 94%"}, {"frequency_cm-1": 342, "symmetry": "B2g", "area_percent_of_strongest": "<1", "kinetic_energy_and_motion": "Ca 64%, F 31%"}, {"frequency_cm-1": 347, "symmetry": "B1g", "area_percent_of_strongest": "<1", "kinetic_energy_and_motion": "F 55%, O 39%"}, {"frequency_cm-1": 357, "symmetry": "B2g", "area_percent_of_strongest": 8, "kinetic_energy_and_motion": "F 77%, Ca 18%"}, {"frequency_cm-1": 714, "symmetry": "B3g", "area_percent_of_strongest": 2, "kinetic_energy_and_motion": "O 91%; bends CO₃ groups"}, {"frequency_cm-1": 718, "symmetry": "B1g", "area_percent_of_strongest": 5, "kinetic_energy_and_motion": "O 90%; bends CO₃ groups"}, {"frequency_cm-1": 719, "symmetry": "Ag", "area_percent_of_strongest": 7, "kinetic_energy_and_motion": "O 93%; bends CO₃ groups"}, {"frequency_cm-1": 723, "symmetry": "B2g", "area_percent_of_strongest": 2, "kinetic_energy_and_motion": "O 93%; bends CO₃ groups"}, {"frequency_cm-1": 867, "symmetry": "B1g", "area_percent_of_strongest": "<1", "kinetic_energy_and_motion": "C 78%, O 22%; bends CO₃ groups"}, {"frequency_cm-1": 868, "symmetry": "B3g", "area_percent_of_strongest": "<1", "kinetic_energy_and_motion": "C 78%, O 22%; bends CO₃ groups"}, {"frequency_cm-1": 1099, "symmetry": "Ag", "area_percent_of_strongest": 100, "kinetic_energy_and_motion": "O 100%; stretches C–O symmetrically"}, {"frequency_cm-1": 1100, "symmetry": "B2g", "area_percent_of_strongest": 1, "kinetic_energy_and_motion": "O 99%; stretches C–O symmetrically"}, {"frequency_cm-1": 1420, "symmetry": "Ag", "area_percent_of_strongest": 1, "kinetic_energy_and_motion": "C 73%, O 27%; stretches C–O antisymmetrically"}, {"frequency_cm-1": 1448, "symmetry": "B2g", "area_percent_of_strongest": 2, "kinetic_energy_and_motion": "C 72%, O 28%; stretches C–O antisymmetrically"}, {"frequency_cm-1": 1488, "symmetry": "B1g", "area_percent_of_strongest": 2, "kinetic_energy_and_motion": "C 73%, O 27%; stretches C–O antisymmetrically"}, {"frequency_cm-1": 1496, "symmetry": "B3g", "area_percent_of_strongest": "<1", "kinetic_energy_and_motion": "C 73%, O 27%; stretches C–O antisymmetrically"}], "optical_modes_by_where_symmetry_allows_them": {"Raman": "11Ag + 13B1g + 11B2g + 13B3g", "infrared": "12B1u + 10B2u + 12B3u", "neither Raman nor infrared": "11Au"}, "mean_electronic_permittivity": 2.59}, "structure": {"cell": {"a": 7.618, "b": 7.537, "c": 6.494}, "sites": [["Ca", "8d", 0.1759, 0.1613, 0.0344], ["C", "4c", 0, 0.5281, 0.25], ["O", "4c", 0, 0.6998, 0.25], ["O", "8d", 0.1329, 0.4446, 0.1785], ["F", "8d", 0.1199, 0.1211, 0.3979]], "relaxed_in": "r²SCAN", "starting_structure": "a measured one from the Crystallography Open Database"}, "ground_state": {"method": "r²SCAN", "program": "dft", "energy_above_hull_meV_per_atom": 10, "magnetic_order": "none"}, "notes_on_the_results": {"notes": ["In the vibration at 1099 cm⁻¹, with the largest move of an atom taken as 0.1 Å, the first-order changes of length include +0.09 to +0.11 Å for C–O (1.28 to 1.29 Å long) and −0.07 to −0.03 Å for Ca–O (2.35 to 2.51 Å long, and changing most at 2.35).", "For the three strongest lines, the sites with at least 15% of the kinetic energy are: O2 (65%) and O1 (35%) in the Ag line at 1099 cm⁻¹; O2 (54%) and Ca (25%) in the Ag line at 125 cm⁻¹; O1 (46%) and Ca (38%) in the B3g line at 244 cm⁻¹. An element's sites are numbered in the structure's order.", "In its harmonic spectrum, by frozen waves, a mode at Γ or on the zone's boundary is too soft, beside the calculation's noise, to be sure of its frequency or that it's real."]}, "run_times": {"this_property": ["r²SCAN DFPT Γ-point phonons, permittivity and Born charges with their ground state (32 atoms, 36 k-points, further k-points of its own for the field's response): 73 s on 16 vCPUs (AMD EPYC).", "r²SCAN DFPT Raman tensors and χ⁽²⁾ with their ground state (32 atoms, 12 k-points, 3×3×3 k-mesh for the density and further k-points of its own for the field's response): 82 s on 16 vCPUs (AMD EPYC).", "Together these used 41 vCPU-minutes."]}}